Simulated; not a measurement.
{"formula": "Ba2BiFeO5", "space_group": "Cmc2_1", "property": "dielectric response", "method": {"name": "r²SCAN+U (U = 2.5 eV on Fe) finite displacements for the vibrations and the Born charges, by forces and Berry phases, and HSE06 perturbation theory for the electronic permittivity, at 0 K, in its magnetic order and averaged over that order's domains", "program": "dft", "known_error": "In our tests of this method on magnetic insulators in which HSE06 gave a value, most of them with a U, the electronic permittivity was typically 5% from the measured one (12 crystals, whose mean errors reached 10%), and the static one typically 7% (15, many measured at room temperature, whose mean errors reached 21%)."}, "notes": ["Perturbation theory here doesn't take r²SCAN with spin, so the electronic permittivity is HSE06's, on the same structure.", "r²SCAN can greatly overstate the polar distortion of a salt of Pb or Bi, and the frequencies and the static permittivity may then be well off.", "The indices and the reflectance, at normal incidence, hold well below the gap and above the vibrations, and the polarisability is by Clausius and Mossotti's relation. A single permittivity is a mean over directions, and the single index and the reflectance follow from the mean electronic permittivity. The principal indices are listed lowest first, and the birefringence is their spread.", "Tensors have x along a and y in the plane of a and b, and a Born tensor is that of the atom at its site's listed position, with a row for each direction of the field. An element's sites are numbered in the structure's order.", "The listed frequencies are harmonic, at Γ and transverse, with each degenerate set given once, and a negative one is imaginary. Stability away from Γ wasn't calculated.", "The values leave out spin–orbit coupling.", "The remaining notes are on the crystal's structure and ground state.", "In our tests on oxides, the gap in r²SCAN with a U missed measured ones by 0.5 eV on average, and was about as often too wide as too narrow.", "r²SCAN+U can choose the wrong magnetic order, or give one to a crystal that really has none."], "values": {"static_permittivity": null, "electronic_permittivity": 4.29, "ionic_permittivity": null, "refractive_index": 2.07, "principal_refractive_indices": [2.017, 2.032, 2.162], "birefringence": 0.146, "reflectance_below_the_gap": 0.122, "electronic_polarisability_Å3_per_formula_unit": 19.6, "static_permittivity_tensor": null, "electronic_permittivity_tensor": [[4.67, 0, 0], [0, 4.13, 0], [0, 0, 4.07]], "born_charges_e": [{"site": "Ba1", "mean": 2.8, "tensor": [[2.37, 0, 0], [0, 3.03, 0.22], [0, 0.66, 3.0]]}, {"site": "Ba2", "mean": 2.81, "tensor": [[2.54, 0, 0], [0, 2.88, -0.32], [0, 0.23, 3.0]]}, {"site": "Bi", "mean": 3.82, "tensor": [[5.44, 0, 0], [0, 3.04, -0.62], [0, -0.5, 2.97]]}, {"site": "Fe", "mean": 2.77, "tensor": [[3.39, 0, 0], [0, 2.85, 0.3], [0, 0.89, 2.07]]}, {"site": "O1", "mean": -2.35, "tensor": [[-3.28, 0, 0], [0, -2.19, -0.23], [0, -0.1, -1.58]]}, {"site": "O2", "mean": -2.72, "tensor": [[-3.75, 0, 0], [0, -1.83, -0.03], [0, -0.24, -2.59]]}, {"site": "O3", "mean": -2.52, "tensor": [[-2.8, 0, 0], [0, -2.72, -0.34], [0, -0.62, -2.05]]}, {"site": "O4", "mean": -2.32, "tensor": [[-2.01, 0, 0], [0, -2.84, -0.48], [0, -0.24, -2.1]]}, {"site": "O5", "mean": -2.28, "tensor": [[-1.9, 0, 0], [0, -2.23, 0.05], [0, 0.05, -2.72]]}], "infrared_active_frequencies_cm-1": [-64, 54, 58, 67, 79, 79, 81, 96, 114, 116, 120, 128, 145, 145, 148, 153, 167, 178, 205, 226, 235, 251, 255, 260, 271, 298, 299, 304, 322, 340, 359, 379, 381, 406, 446, 467, 526, 538, 571, 575, 622, 649], "permittivity_that_each_adds": null, "other_optical_frequencies_cm-1": [-52, 56, 64, 90, 158, 255, 268, 300, 467], "highest_polar_longitudinal_frequency_cm-1": 651}, "structure": {"cell": {"a": 3.574, "b": 14.567, "c": 12.075}, "sites": [["Ba", "4a", 0, 0.0902, 0], ["Ba", "4a", 0, 0.154, 0.3221], ["Bi", "4a", 0, 0.1973, 0.6031], ["Fe", "4a", 0, 0.4603, 0.2429], ["O", "4a", 0, 0.0099, 0.6876], ["O", "4a", 0, 0.2691, 0.9793], ["O", "4a", 0, 0.3303, 0.2367], ["O", "4a", 0, 0.3342, 0.6517], ["O", "4a", 0, 0.4907, 0.884]], "relaxed_in": "r²SCAN+U (U = 2.5 eV on Fe)", "starting_structure": "a calculated one from the Alexandria database"}, "ground_state": {"method": "r²SCAN+U", "program": "dft", "energy_above_hull_meV_per_atom": 80, "magnetic_order": "antiferromagnetic"}, "notes_on_the_results": {"notes": ["The static permittivity is too unsure to count as a result. A vibration at Γ is imaginary, at 64i cm⁻¹, so in r²SCAN+U the crystal would distort, unless zero-point motion or heat holds it. The ions' response holds only at a minimum. Moving the atoms along the vibration at 64i cm⁻¹ would lower the space group to Cc. From the electrons and the real vibrations alone, the static permittivity would be 31.4 along a, 13.1 along b and 17.1 along c, with a mean of 20.5. That leaves out a polar vibration that came out imaginary or at zero, so a real crystal's value may be far higher for a field along that vibration's dipole.", "The lowest optical vibration's kinetic energy is 50% Bi and 37% O, and the highest one's 83% O and 17% Fe.", "By site, the lowest vibration's kinetic energy is 50% Bi, 17% O2 and 17% O3.", "For comparison, the crystal was relaxed again and calculated wholly in PBEsol, with a U of 3.5 eV on Fe. Its volume there is 2.6% smaller. Its gap on the k-mesh is then 2.06 eV. That gives a mean electronic permittivity of 5.17 and no firm static one, with the lowest vibration at 15i cm⁻¹. That relaxation, and any run in PBEsol with phonons or Berry phases, count in this record's times, but not in its values."]}, "run_times": {"this_property": ["r²SCAN+U finite-difference Γ-point phonons with their ground state (36 atoms, 36 k-points, spin-polarised): 46 min on 16 vCPUs (Intel Xeon).", "r²SCAN+U single point with Berry-phase polarisation, 55 runs (36 atoms, 48 k-points, spin-polarised): 50 s to 2.9 min each on 16 vCPUs, summing to 97 min.", "HSE06 single point (36 atoms, 8 k-points, spin-polarised): 3.1 min on 16 vCPUs (Intel Xeon).", "HSE06 DFPT permittivity and Born charges with their ground state (36 atoms, 8 k-points, further k-points of its own for the field's response, spin-polarised): 19 min on 32 vCPUs (Intel Xeon).", "PBEsol+U single point, 2 runs (36 atoms, spin-polarised): 21 s (20 k-points) and 47 s (90 k-points) on 16 vCPUs (Intel Xeon).", "PBEsol+U relaxation (36 atoms, 20 k-points, spin-polarised, 7 steps): 50 s on 16 vCPUs (Intel Xeon).", "PBEsol+U single point with band energies, 2 runs (36 atoms, 90 k-points, spin-polarised): 3.7 min (bands at 22 k-points) and 4.6 min (bands at 65 k-points) on 16 vCPUs (Intel Xeon).", "PBEsol+U DFPT Γ-point phonons, permittivity and Born charges with their ground state (36 atoms, 36 k-points, further k-points of its own for the field's response, spin-polarised): 11 min on 16 vCPUs (Intel Xeon).", "PBEsol+U DFPT Γ-point phonons with their ground state (36 atoms, 96 k-points, spin-polarised): 23 min on 16 vCPUs (Intel Xeon).", "Together these used 61 vCPU-hours."]}}